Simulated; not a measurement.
{"formula": "C16H18Cu3N2O18P4", "space_group": "P-1", "property": "refractive index and optical absorption", "method": {"name": "r²SCAN+rVV10 by independent particles, moved to HSE06's gap, without excitons, local fields, phonons or spin–orbit coupling", "program": "dft", "known_error": "We have no test on magnets, and in our tests on 54 other crystals with direct gaps over 1.2 eV, it missed the refractive index measured below the gap by 3% on average."}, "notes": ["The onsets share the error of HSE06's gap. In our tests on nine magnetic oxides of copper, HSE06's gap was always wider than the measured one, by 1.4 eV on average.", "The remaining notes are on the crystal's structure and ground state.", "r²SCAN binds monovalent Cu in oxides too weakly against divalent Cu and the metal, by about 0.1 eV for each Cu atom in our test against measurement. So it makes Cu₂O unstable against CuO and Cu, though the real one is stable.", "Without a U, the gap in r²SCAN+rVV10 of a compound with moments on an open d shell can be several times too narrow.", "r²SCAN+rVV10 can choose the wrong magnetic order, or give one to a crystal that really has none."], "caution": "Some of these results are doubtful; see the notes after them.", "structure": {"cell": {"a": 8.286, "b": 8.754, "c": 9.615, "alpha": 109.36, "beta": 100.13, "gamma": 108.46}, "sites": [["N", "2i", 0.2433, 0.5332, 0.1084], ["H", "2i", 0.1286, 0.5056, 0.6126], ["H", "2i", 0.1528, 0.8949, 0.4765], ["H", "2i", 0.157, 0.4098, 0.0922], ["H", "2i", 0.2098, 0.6483, 0.3216], ["H", "2i", 0.2823, 0.43, 0.8956], ["H", "2i", 0.3506, 0.9708, 0.922], ["H", "2i", 0.4236, 0.8638, 0.7698], ["H", "2i", 0.4246, 0.9504, 0.3728], ["H", "2i", 0.4918, 0.2824, 0.0644], ["Cu", "1a", 0, 0, 0], ["Cu", "2i", 0.2739, 0.2444, 0.5227], ["C", "2i", 0.1905, 0.9022, 0.6897], ["C", "2i", 0.279, 0.673, 0.2406], ["C", "2i", 0.3214, 0.5483, 0], ["C", "2i", 0.3735, 0.9663, 0.8126], ["C", "2i", 0.4002, 0.8379, 0.2682], ["C", "2i", 0.4459, 0.71, 0.0244], ["C", "2i", 0.4842, 0.4402, 0.4154], ["C", "2i", 0.4897, 0.8584, 0.1605], ["P", "2i", 0.0328, 0.7084, 0.7029], ["P", "2i", 0.0955, 0.071, 0.7282], ["O", "2i", 0.0097, 0.2262, 0.1457], ["O", "2i", 0.0992, 0.0119, 0.3765], ["O", "2i", 0.1131, 0.1374, 0.9009], ["O", "2i", 0.1248, 0.3898, 0.4444], ["O", "2i", 0.1327, 0.5864, 0.7173], ["O", "2i", 0.2098, 0.2228, 0.6979], ["O", "2i", 0.2139, 0.8502, 0.5409], ["O", "2i", 0.3979, 0.2768, 0.3704], ["O", "2i", 0.4527, 0.4846, 0.6654]], "relaxed_in": "r²SCAN+rVV10", "starting_structure": "a measured one from the Crystallography Open Database"}, "values": {"refractive_index_at_long_wavelengths": 1.69, "electronic_permittivity": 2.87, "refractive_index_at_589_nm": 1.72, "refractive_index_at_589_nm_by_polarisation": {"at 32° from a": 1.56, "at 44° from c": 1.75, "at 49° from b": 1.84}, "birefringence_at_long_wavelengths": 0.251, "birefringence_at_589_nm": 0.28, "abbe_number": 35, "onset_of_direct_absorption_at_1_per_μm_eV": 4.2, "onset_above_band_gap_eV": 0.15, "onset_of_direct_absorption_at_10_per_μm_eV": 4.26, "direct_absorption_at_589_nm_per_μm": 0, "efficiency_of_an_ideal_solar_cell_0.5_μm_thick_by_direct_absorption_percent": 0.0}, "ground_state": {"method": "r²SCAN+rVV10", "program": "dft", "energy_above_hull_meV_per_atom": 210, "magnetic_order": "antiferromagnetic"}, "notes_on_the_results": {"notes": ["Every transition is moved up by 2.34 eV, which makes the least direct gap 4.05 eV, as in HSE06. That is also its band gap.", "The transition across r²SCAN+rVV10's least direct gap is forbidden or nearly so: its Kane energy 2|p|²/m is under 0.01 eV. The first transition at that point whose mean Kane energy is 1 eV or more lies 2.66 eV higher.", "Some polarisation reaches 1 per μm at 4.05 eV, and at 4.24 eV all of them do, a spread of 0.19 eV. The first polarisation lies at 47° from a and the last at 35° from a, 82° apart. In between, the strongest absorption falls back to 0.03 per μm, at 4.14 eV.", "Up to 11 eV, the mean ε₂, smoothed by 0.1 eV, has peaks of 1.1 at 4.5 eV, 2.1 at 6.7 eV and 2.5 at 7.9 eV.", "The shift exceeds the gap that it corrects, so the strength of the absorption near the edge is uncertain. Where that absorption is strong, the index is uncertain too, even at long wavelengths. In a magnet one shift for all transitions is crude, and those within an ion's own shell, which colour many such crystals, are missing. Local fields would lower the index and the absorption most for light polarised perpendicular to its layers. In our tests on four layered semiconductors, that index less the one within the layers was 0.2 to 0.6 too high, so a large birefringence may be half the real one, and a small one many times too small or of the wrong sign.", "The remaining notes are on the crystal's structure and ground state.", "Its volume ends 5% smaller than in the measured structure from which it began. The calculation leaves out thermal and zero-point expansion."]}, "run_times": {"this_property": ["HSE06 single point with band energies (122 atoms, 4 k-points, bands at 2 k-points, spin-polarised): 89 s on 32 vCPUs (AMD EPYC).", "r²SCAN+rVV10 single point with independent-particle optics (122 atoms, 40 k-points, 566 bands, k·p interpolation between the k-points, spin-polarised): 6.8 min on 16 vCPUs (AMD EPYC).", "r²SCAN+rVV10 single point with independent-particle optics (122 atoms, 40 k-points, 1 k-point for the optics, 156 empty bands, spin-polarised): 7.9 min on 16 vCPUs (AMD EPYC).", "Together these used 4.7 vCPU-hours."]}}